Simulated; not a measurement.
{"series": "Selective deposition: Ir(MeCp)(chd) [(1,3-cyclohexadiene)(methylcyclopentadienyl)iridium] on a layer of BuSH [butanethiol] on each surface", "what_changes": "the surface", "about": "These values are gathered from the members' own records, and the series may have further members that aren't given here. A pair of members is compared in the methods that have both. The methods disagree on it if two put it in opposite orders, each by more than any stated margin, and it's otherwise too close to tell if one is within that margin. Signs are counted likewise. A percentage is null where the mean size is within the margin. Agreement between methods doesn't show that they're right.", "quantities": [{"quantity": "the whole precursor's adsorption energy on the full layer, in eV", "methods_and_checks": ["Plane-wave PAW DFT on slabs in the DFT code. Learned potentials proposed the structures, r²SCAN+rVV10 converged them, and any other method is a single point on those. Energies have no zero-point terms. Each member has the fastest of its searched reactions, by transition-state theory at 250 °C and 10 Pa, so the sort can change along the series. A product can fall back until its by-product leaves, or until a further step uses it up, which is assumed to take a second. An H atom that splits off an arriving molecule on a metal is assumed not to return. The layer is one packing in a small periodic cell, on an ideal slab, and a missing molecule repeats in every cell. A real layer has a range of gaps, and boundaries and dirt, and can spread aside to make room. A co-reactant can also change it, as by hydrolysing a silane's remaining ligands. So these numbers don't say whether a real film grows. No barrier in a layer has been checked against a measurement. Forty cases on layers were searched again, from another seed and with twice the effort. In r²SCAN+rVV10, 76 bound states moved by 0.06 eV on average (5% of the binding), and three were lower by 0.2 to 0.9 eV. 126 reactions' tops moved by 0.15 eV (13% of their mean distance from the gas's level): 12 were lower by 0.2 to 1.3 eV, and 14 higher by 0.2 to 1.0. So the fastest rate at 250 °C moved over a hundredfold on 17 of 75 faces. Both searches share their potentials and their rules for sites, and can miss the same path. These are calculated steps on ideal slabs, and no forecast of whether or where a film grows, even where the methods agree. A rule that we built on such steps called 22 of 50 published cases of selective deposition rightly (44%), where always saying “no selectivity” gets 25."], "members": [{"member": "bare TiN(100)", "r²SCAN+rVV10": -0.49, "rev-vdW-DF2": -0.43, "optB88-vdW": -0.65}]}, {"quantity": "the energy of the fastest reaction's top on the full layer, from the reactants, in eV", "methods_and_checks": ["Plane-wave PAW DFT on slabs in the DFT code. Learned potentials proposed the structures, r²SCAN+rVV10 converged them, and any other method is a single point on those. Energies have no zero-point terms. Each member has the fastest of its searched reactions, by transition-state theory at 250 °C and 10 Pa, so the sort can change along the series. A product can fall back until its by-product leaves, or until a further step uses it up, which is assumed to take a second. An H atom that splits off an arriving molecule on a metal is assumed not to return. The layer is one packing in a small periodic cell, on an ideal slab, and a missing molecule repeats in every cell. A real layer has a range of gaps, and boundaries and dirt, and can spread aside to make room. A co-reactant can also change it, as by hydrolysing a silane's remaining ligands. So these numbers don't say whether a real film grows. No barrier in a layer has been checked against a measurement. Forty cases on layers were searched again, from another seed and with twice the effort. In r²SCAN+rVV10, 76 bound states moved by 0.06 eV on average (5% of the binding), and three were lower by 0.2 to 0.9 eV. 126 reactions' tops moved by 0.15 eV (13% of their mean distance from the gas's level): 12 were lower by 0.2 to 1.3 eV, and 14 higher by 0.2 to 1.0. So the fastest rate at 250 °C moved over a hundredfold on 17 of 75 faces. Both searches share their potentials and their rules for sites, and can miss the same path. These are calculated steps on ideal slabs, and no forecast of whether or where a film grows, even where the methods agree. A rule that we built on such steps called 22 of 50 published cases of selective deposition rightly (44%), where always saying “no selectivity” gets 25."], "members": [{"member": "bare TiN(100)", "note": "[C₄H₉S]* + Ir(MeCp)(chd) → [C₄H₉S]Ir(MeCp)* + chd, where the inhibitor's group is in square brackets. Its top is a constrained structure, and no saddle. The single point of the reaction's top lies 0.09 eV below the run that made its structure, so the two are probably in different electronic states.", "r²SCAN+rVV10": 5.36, "rev-vdW-DF2": 5.58, "optB88-vdW": 5.16}]}, {"quantity": "the whole precursor's adsorption energy on the layer with one molecule missing, in eV", "methods_and_checks": ["Plane-wave PAW DFT on slabs in the DFT code. Learned potentials proposed the structures, r²SCAN+rVV10 converged them, and any other method is a single point on those. Energies have no zero-point terms. Each member has the fastest of its searched reactions, by transition-state theory at 250 °C and 10 Pa, so the sort can change along the series. A product can fall back until its by-product leaves, or until a further step uses it up, which is assumed to take a second. An H atom that splits off an arriving molecule on a metal is assumed not to return. The layer is one packing in a small periodic cell, on an ideal slab, and a missing molecule repeats in every cell. A real layer has a range of gaps, and boundaries and dirt, and can spread aside to make room. A co-reactant can also change it, as by hydrolysing a silane's remaining ligands. So these numbers don't say whether a real film grows. No barrier in a layer has been checked against a measurement. Forty cases on layers were searched again, from another seed and with twice the effort. In r²SCAN+rVV10, 76 bound states moved by 0.06 eV on average (5% of the binding), and three were lower by 0.2 to 0.9 eV. 126 reactions' tops moved by 0.15 eV (13% of their mean distance from the gas's level): 12 were lower by 0.2 to 1.3 eV, and 14 higher by 0.2 to 1.0. So the fastest rate at 250 °C moved over a hundredfold on 17 of 75 faces. Both searches share their potentials and their rules for sites, and can miss the same path. These are calculated steps on ideal slabs, and no forecast of whether or where a film grows, even where the methods agree. A rule that we built on such steps called 22 of 50 published cases of selective deposition rightly (44%), where always saying “no selectivity” gets 25."], "members": [{"member": "bare TiN(100)", "r²SCAN+rVV10": -0.62, "rev-vdW-DF2": -0.55, "optB88-vdW": -0.82}]}]}